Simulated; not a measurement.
{"film": "Mo", "face": "Mo(110)", "precursor": "Mo(PhEt)2", "co_reactants": ["N2O"], "abbreviations": {"PhEt": "ethylbenzene, C8H10"}, "about": "A calculated cycle of thermal atomic layer deposition (ALD), in growth on one face of the film itself, so it says nothing of nucleation on another material. Its values are calculated, and use a measurement only where they say so. The precursor and the process may never have been tried, and volatility wasn't calculated. * marks an adsorbed species, (g) a gas and (s) a solid. Formulas show which atoms are joined, and no multiple bonds.", "caveat": "In rev-vdW-DF2's tests of this slab with Cl, CO and an adatom, a finer k-mesh than the energies' moved an energy of adsorption by up to 0.03 eV (1.5%), a wider cell (where the site was the same) by 0.02 eV (0.8%), and more held layers by 0.02 eV (0.9%), where the percentages are of those energies' mean size. ", "series": ["Thermal ALD on Mo(110) with N2O, in which the metal's precursor changes", "Thermal ALD on Mo(110) from Mo(PhEt)2, in which the co-reactant changes", "Thermal ALD from Mo(PhEt)2 and N2O, in which the film or its face changes"], "conditions": "Mo(PhEt)2 at 10 Pa for 2 s, then N2O at 100 Pa for 10 s, each followed by 5 s in vacuum.", "method": {"slab": "The slab was cut from the crystal at rev-vdW-DF2's lattice (a = 3.149 Å), and is 6.7 Å thick, with its lowest 50% of atoms held.", "dft": "Plane-wave PAW DFT in our DFT code. Each adsorbed fragment and each step was calculated alone on a slab about 11 to 14 Å wide. Learned potentials proposed poses and paths, and rev-vdW-DF2 gave the structures and the adsorbates' harmonic vibrations. r²SCAN+rVV10, optB88-vdW and RPBE are single points on those. optB88-vdW is close kin to rev-vdW-DF2, so their agreement shows little. RPBE has no dispersion, and can leave a molecule unbound on those structures, which acts as a false barrier to its landing, so its kinetics means little for bulky precursors.", "network": "The steps were listed by rule: the loss of each ligand, the scissions of small fragments, chosen transfers of H and of ligands, and the ways to volatile products. A step outside that list may be faster. A metal complex or silane that any of our cycles doses is taken only in the pose in which it lands, even where a step makes it on the face. Some have a form that is lower by 0.2 to about 2 eV, so such a step can be far too slow. A larger ligand breaks down only by the one or two routes that a rough search with the learned potential PET-MAD found easiest, and takes H in one order. That choice matters: for one Ru precursor, adding other cycles' carbon fragments cut the growth 7 to 600 times, and the precursor's own deposition thousands of times.", "rates": "Harmonic transition-state theory, on the adsorbates' own modes less a saddle's lowest, with those under 50 cm⁻¹ raised to that, and ideal gases with their full entropy. There's no tunnelling, and equivalent paths count once. Diffusion and a molecule's landing in its adsorbed state are assumed to have no barrier. An atom joins or leaves a solid, with no barrier, as a bare adatom. On a flat face a lone one usually lies well above the solid, so the last ligand may leave more easily at a real step or island. A metal atom can also do so with one of the face's O, as at a kink, and in a further run with one halogen. Either can give etching, which may or may not be real. Where DFT's layers of a compound film's own elements, or of Al or Zn, gather into islands, atoms also pass straight between those and the solids, which can speed etching as well as growth, though a step's values are a lone adatom's. Other atoms first have to leave theirs.", "simulation": "Our own mean-field rate equations, with 15 sites a nm² and nothing fitted to measurements, ran from the clean face for up to 100 cycles. Residues can go on building up for thousands, so even a growth that isn't marked as still changing may later fall, or stop. By-products never return, one with a metal, Si or B but no C or H leaves no faster than its vapour pressure in that functional allows (where it isn't also a reactant, and the calculated solids and 100 Pa of O2 can make it up; RPBE's is often many powers of ten above the others', and can give false etching), and the face keeps its structure. In a cycle, residues stay on top and block the face, and a solid that their chemical potentials favour is only noted. The precursor was also run by itself, on the steps that all its cycles on this face share, and once more with its metal's carbides, nitrides, oxides and phosphides free to grow and one atomic layer of the film within reach. Any carbon of its own can also become graphite, with no barrier, in a third such run, and in no other. In those three its own O, and its N except on a nitride, are crowded as its other fragments are. No other solid has a surface of its own, so the model can miss the growth of an oxide that ends a real window. The cycles ended sooner only where they repeated exactly, or were very slow to integrate. Any others are marked as still changing if their deposit varied by over 5% plus 0.005 atoms a nm² in the last 30, unless they swing. A swing's mean can depend on the time steps. Bare foreign adatoms that are under 1e-20 a site name no solid, unless the face also holds islands of them, or bare carbon chains.", "crowding": "A fragment's binding weakens as in DFT's layers of it, or of one with the same two or more atoms other than H, and steeply beyond the densest, which a small cell can make too sharp for a large ligand. Any other, and NH3, is raised by the layer's spreading pressure times its van der Waals footprint, and if it's volatile by at most its binding. Any attraction in DFT's layers is left out, unless single atoms gather into islands. A gas with a calculated vapour pressure counts as volatile above 1e-4 Pa, a sharp switch that can itself start or stop the growth. Only this cycle's own layers lend their curves, so another cycle on this face may crowd the same fragment differently. A molecule that may lie on top of the layer takes almost no room, so one that evaporates slowly can pile up past a layer. A metal complex's saddle is raised as its reactants are, and any other by the mean of its two sides. There are no hydrogen bonds between unlike species, so NH3 and H2O are hindered too much. In 5678 of our rev-vdW-DF2 calculations of a fragment or a saddle in a layer of another, made after this rule was chosen, the mean rise was 0.52 eV, and 0.80 eV by this rule, whose mean error was 0.50 eV (77% of the rises' mean size). 40% of those layers were of O, CO, Cl or F, and 75% on pure metals. A full layer can jam, since a step's products need their whole size in it, which can give a false lack of growth. Growth can be very sensitive to those sizes: making one residue 7% smaller cut one cycle's a hundredfold, and giving fragments that differ only in H their own sizes, in place of one, moved some onsets by over 200 K, in several functionals alike. The model also assumes that H crowds only H, that bare metal atoms crowd only each other, that a co-reactant's own O, N, halogen, Si, B, Al or Zn species crowd only each other (but for O beside a halide or oxide precursor), and that all the rest crowd each other. In DFT's layers those groups do crowd each other. The assumption stands in for a real layer's defects and for reactions on top of it, so the groups' amounts can add up to more than a real face holds. One further run has a single group. Where a layer was calculated in two cells, and its lone fragment binds more strongly in the wider one than in the narrower, that gain is left out, as is any smaller repulsion."}, "checks_against_measurements": ["This model missed our pass mark against published processes (70% of each outcome right, and temperatures within 50 K, better than guessing their median and 75% in order). So did an earlier version, whose cases guided its changes. It ran at its own doses, on flat faces, and is fitted to no case, but wasn't built blind to any. Growth counted, self-limited or not, at any temperature that the paper tried, unless one foreign solid stayed favoured. The figures are rev-vdW-DF2's. Its new cases are too few for a pass. Of 6 processes that grew the metal, it grew it in 3, but all of those are just old cases with one more dose. In 6 that grew an oxide or a nitride, it grew no metal, but nothing else either. For 7 precursors, its temperatures of decomposition were a mean 219 K from the published ones (42% of the absolute temperature; +162 K with its sign), or 120 K (23%; +40 K) if their carbon can become graphite, against 85 K for guessing their median. Many of the published ones are only upper bounds, and one is disputed. On the old cases, which are no test of the changes, it grew the metal in 19 of the 24 that did (RPBE in 4, and rev-vdW-DF2 in 2 if every adsorbate crowds every other), and wrongly in 3 of the 11 that didn't. It was off by 78 K (16%; +58 K) in 18 lowest reported temperatures of growth, against 47 K for guessing, and by 267 K (50%; +255 K) in 8 of decomposition, or 126 K (24%; +37 K) with graphite, against 86 K. Temperatures outside 50 to 650 °C count as those ends, and without graphite 9 of the 15 precursors didn't decompose below 650 °C. Most of the processes that grew the metal burn the ligands of Ru, Rh or Ir, and none confirms the model's growth from a chloride, or of a silicide or an aluminide.", "Against the tabulated enthalpies of 26 whole reactions of 12 precursors (halides, carbonyls and RuO₄), for each molecule of precursor, the mean absolute error was 1.57 eV (47% of the mean size) in rev-vdW-DF2, 1.59 (47%) in r²SCAN+rVV10, 1.94 (57%) in optB88-vdW and 1.76 (52%) in RPBE. Every one was too far uphill in every method, so the methods' spread doesn't show this error. VASP repeated three of them in all but RPBE, and was a further 0.05 to 0.36 eV uphill (2% to 13% of the error). In rev-vdW-DF2, 93 differences between them of over 0.3 eV (5.1 on average) were 15% off, and 95% had the right sign. So rev-vdW-DF2 missed our pass mark (0.5 eV and 15%). For 3 that burn two precursors' ligands, the mean absolute error was 5.53 eV (8.9% of the mean size) in rev-vdW-DF2, 4.46 (7.1%) in r²SCAN+rVV10, 5.67 (9.1%) in optB88-vdW and 4.88 (7.8%) in RPBE. So rev-vdW-DF2 missed our pass mark (the same).", "Against 15 barriers of small molecules on Ru, Rh, Ir and NiAl, derived from measurements (three are those of functionals that match molecular beams, one of them RPBE), the mean absolute error was 0.41 eV (46% of the mean size) in rev-vdW-DF2, 0.50 (55%) in r²SCAN+rVV10, 0.35 (39%) in optB88-vdW and 0.16 (18%) in RPBE. On average rev-vdW-DF2 put the 7 from the gas 0.56 eV (77%) too low, the 5 splittings on the surface 0.29 eV (31%) too low and the 3 recombinations 0.28 eV (22%) too high. In rev-vdW-DF2, 29 differences between them of over 0.2 eV (0.87 on average) were 58% off, and 86% had the right sign. So rev-vdW-DF2 missed our pass mark (0.2 eV and 25%, with differences under 50% off and 85% right in sign). RPBE met it. Trends between faces are barely tested. No measured case had a halogen, a precursor or a large ligand, or was on Mo or a silicide.", "Against 9 binding energies of H, O and small molecules on Ru, Rh and Ir, derived from measurements, the mean absolute error was 0.33 eV (29% of the mean size) in rev-vdW-DF2, 0.49 (43%) in r²SCAN+rVV10, 0.33 (29%) in optB88-vdW and 0.29 (25%) in RPBE. In rev-vdW-DF2, all of them were too strong. RPBE's error is mostly that of NH₃ and two alkanes, which it binds too weakly or not at all. In rev-vdW-DF2, 7 differences between them of over 0.2 eV (0.61 on average) were 25% off, and 100% had the right sign. So rev-vdW-DF2 missed our pass mark (0.2 eV and 25%, with differences under 50% off and 85% right in sign). Trends between faces are barely tested. No measured case had a halogen, a precursor or a large ligand, or was on Mo or a compound."], "this_network": {"fragments": 95, "steps": {"with a saddle": 152, "with no saddle on their lowest proposed path": 2, "with an estimated top": 6, "dropped, since a fragment of theirs falls apart by itself": 1}, "layers": 17}, "how_steps_are_given": "Each functional's list is the reaction energy and the barrier (electronic, in eV), and log10 of the rate constant per second at 200, 300 and 400 °C. All are for the bare face, and count from reactants that lie apart, so crowding changes them. A rate is the constant times each reactant's coverage, and a landing's is for one site at its dose's pressure. The bonds and the prefactor are rev-vdW-DF2's, and the prefactor goes with the electronic barrier at 300 °C. The lists of fastest steps rank only scissions, chosen transfers and desorption, and not additions or most other reverse steps, which may be faster.", "cycle": {"simulation": "rev-vdW-DF2's at 400 °C", "outcome": "self-limited growth", "its last cycle's balance for each Mo atom, to two figures, without traces but with side reactions, which an endless supply of gas can make huge": "Mo(PhEt)2(g) + 1.5e+07 N2O(g) → Mo(s) + 0.16 PhEt(g) + 0.077 cyclo[C(CHCH2)CHCHCHCHCH](g) + 13 CO2(g) + 0.74 CO(g) + 8.8 H2(g) + 1.5e+07 N2(g) + 7.3e+06 O2(g)", "route": "One closed route along that cycle's net flows, for one unit of Mo. Others run beside it, so its net reaction needn't be the balance.", "net": {"reaction": "Mo(PhEt)2(g) + 32 N2O(g) → Mo(s) + 16 CO2(g) + 10 H2(g) + 32 N2(g)", "electronic energy, and free energy at 200, 300 and 400 °C with each gas at 1 bar, in eV": {"rev-vdW-DF2": [-71.08, -91.09, -94.59, -98.18], "r²SCAN+rVV10": [-74.01, -94.02, -97.52, -101.11], "optB88-vdW": [-74.23, -94.24, -97.75, -101.33], "RPBE": [-74.68, -94.69, -98.19, -101.78]}, "agreement": "The functionals agree on the sign at 300 °C, where they differ by up to 3.60 eV, or 4% of its mean size.", "by_other_methods": {"about": "Enthalpy at 298 K, partly from measurement. The gases and the solid's free atoms are in each method, in Gaussians, with rev-vdW-DF2's vibrations. The atoms condense by their elements' measured enthalpies of sublimation (CRC Handbook, 2000), and a compound forms from its elements in rev-vdW-DF2. It has no spin–orbit coupling, whose lowering of a heavy atom would put deposition further downhill. No rate or simulation uses it. Against the tabulated enthalpies of 12 reductions of gaseous halides and oxides by H₂, the mean absolute error was 0.46 eV (20% of the mean size) in ωB97M-V, 0.55 (23%) in ωB97M(2) and 0.35 (15%) in CCSD(T). So ωB97M-V missed our pass mark (0.5 eV and 15%). On the 26 reactions by which the slabs' methods were checked, the mean absolute error was 0.72 eV (21% of the mean size) in ωB97M-V, 0.85 (25%) in ωB97M(2) and 0.32 (9.4%) in CCSD(T). On the 3 that burn ligands, the mean absolute error was 1.68 eV (2.7% of the mean size) in ωB97M-V, 1.68 (2.7%) in ωB97M(2) and 0.32 (2.1%) in CCSD(T) (on the 1 that gave a value). No scored case had Rh or Ir.", "enthalpy_at_25_°C_eV": {"CCSD(T)": -95.63, "ωB97M-V": -95.71, "ωB97M(2)": -94.04}}}, "doses": [{"dose": "Mo(PhEt)2", "sum": "Mo(PhEt)2(g) → Mo(s) + 10 H2(g) + 8 C2*", "steps": [{"step": "Mo(PhEt)2(g) → Mo(PhEt)2*", "rev-vdW-DF2": [-2.2, 0.0, 3.7, 3.6, 3.6], "r²SCAN+rVV10": [-2.51, 0.0, 3.7, 3.6, 3.6], "optB88-vdW": [-2.11, 0.0, 3.7, 3.6, 3.6], "RPBE": [0.21, 0.21, -3.6, -3.2, -2.9]}, {"step": "Mo(PhEt)2* → Mo(cyclo[C(CHCH3)CHCHCHCHCH])(PhEt)* + H*", "rev-vdW-DF2": [-3.53, 0.38, 10.5, 11.1, 11.5], "r²SCAN+rVV10": [-3.86, 0.4, 10.4, 10.9, 11.4], "optB88-vdW": [-3.21, 0.44, 9.9, 10.5, 11.0], "RPBE": [-2.18, 0.46, 9.7, 10.4, 10.9], "bonds_at_the_saddle": "C–H 1.47 Å", "log10_prefactor": 14.4}, {"step": "Mo(cyclo[C(CHCH3)CHCHCHCHCH])(PhEt)* → Mo(PhEt)* + cyclo[C(CHCH3)CHCHCHCHCH]*", "rev-vdW-DF2": [-0.51, 0.75, 4.5, 6.1, 7.2], "r²SCAN+rVV10": [-0.55, 0.85, 3.5, 5.2, 6.5], "optB88-vdW": [-0.59, 0.53, 6.9, 8.1, 8.9], "RPBE": [-0.69, 0.08, 11.6, 12.0, 12.2], "bonds_at_the_saddle": "Mo–C 2.95 Å", "log10_prefactor": 12.7}, {"step": "Mo(PhEt)* → Mo(cyclo[C(CHCH3)CHCHCHCHCH])* + H*", "rev-vdW-DF2": [-0.53, 0.46, 9.0, 9.6, 10.1], "r²SCAN+rVV10": [-0.67, 0.41, 9.6, 10.1, 10.5], "optB88-vdW": [-0.4, 0.55, 8.1, 8.9, 9.4], "RPBE": [-0.12, 0.72, 6.2, 7.3, 8.1], "bonds_at_the_saddle": "C–H 1.44 Å", "log10_prefactor": 13.7}, {"step": "Mo(cyclo[C(CHCH3)CHCHCHCHCH])* → Mo* + cyclo[C(CHCH3)CHCHCHCHCH]*", "rev-vdW-DF2": [-0.16, 0.58, 7.0, 8.1, 8.9], "r²SCAN+rVV10": [-0.16, 0.63, 6.5, 7.7, 8.5], "optB88-vdW": [-0.22, 0.49, 8.0, 8.9, 9.6], "RPBE": [-0.3, 0.49, 8.0, 8.9, 9.6], "bonds_at_the_saddle": "Mo–C 2.98 Å", "log10_prefactor": 13.2}, {"step": "cyclo[C(CHCH3)CHCHCHCHCH]* → cyclo[C(CHCH2)CHCHCHCHCH]* + H*", "times": "2", "rev-vdW-DF2": [-0.69, 0.33, 10.6, 11.0, 11.3], "r²SCAN+rVV10": [-0.75, 0.36, 10.3, 10.8, 11.1], "optB88-vdW": [-0.66, 0.39, 9.9, 10.5, 10.8], "RPBE": [-0.6, 0.41, 9.8, 10.3, 10.7], "bonds_at_the_saddle": "C–H 1.52 Å", "log10_prefactor": 13.9}, {"step": "cyclo[C(CHCH2)CHCHCHCHCH]* → cyclo[C(CHCH)CHCHCHCHCH]* + H*", "times": "2", "rev-vdW-DF2": [-0.29, 0.62, 7.9, 8.8, 9.5], "r²SCAN+rVV10": [-0.33, 0.67, 7.3, 8.4, 9.1], "optB88-vdW": [-0.23, 0.65, 7.5, 8.5, 9.3], "RPBE": [-0.22, 0.66, 7.4, 8.5, 9.2], "bonds_at_the_saddle": "C–H 1.67 Å", "log10_prefactor": 14.3}, {"step": "cyclo[C(CHCH)CHCHCHCHCH]* → cyclo[C(CCH)CHCHCHCHCH]* + H*", "times": "2", "rev-vdW-DF2": [-0.64, 0.48, 9.3, 10.0, 10.5], "r²SCAN+rVV10": [-0.74, 0.46, 9.4, 10.1, 10.6], "optB88-vdW": [-0.57, 0.56, 8.5, 9.3, 9.9], "RPBE": [-0.62, 0.51, 8.9, 9.7, 10.2], "bonds_at_the_saddle": "C–H 1.48 Å", "log10_prefactor": 14.2}, {"step": "cyclo[C(CCH)CHCHCHCHCH]* → cyclo[C(CCH)CCHCHCHCH]* + H*", "times": "2", "rev-vdW-DF2": [0.17, 1.01, 3.8, 5.4, 6.6], "r²SCAN+rVV10": [0.15, 1.07, 3.1, 4.9, 6.1], "optB88-vdW": [0.18, 1.07, 3.1, 4.9, 6.1], "RPBE": [0.2, 1.06, 3.2, 4.9, 6.2], "bonds_at_the_saddle": "C–H 1.57 Å", "log10_prefactor": 14.3}, {"step": "cyclo[C(CCH)CCHCHCHCH]* → cyclo[C(C)CCHCHCHCH]* + CH*", "times": "2", "rev-vdW-DF2": [-0.04, 1.12, 1.8, 3.8, 5.2], "r²SCAN+rVV10": [-0.11, 1.16, 1.3, 3.4, 4.8], "optB88-vdW": [-0.08, 1.12, 1.8, 3.8, 5.2], "RPBE": [-0.06, 1.15, 1.5, 3.5, 5.0], "bonds_at_the_saddle": "C–C 2.04 Å", "log10_prefactor": 13.6}, {"step": "cyclo[C(C)CCHCHCHCH]* → CCHCHCHCHCC*", "times": "2", "rev-vdW-DF2": [-0.69, 0.92, 3.9, 5.6, 6.7], "r²SCAN+rVV10": [-0.86, 0.89, 4.2, 5.8, 6.9], "optB88-vdW": [-0.68, 0.97, 3.3, 5.1, 6.3], "RPBE": [-0.73, 0.92, 3.9, 5.5, 6.7], "bonds_at_the_saddle": "C–C 1.89 Å", "log10_prefactor": 13.6}, {"step": "CCHCHCHCHCC* → CCHCHCCHCC* + H*", "times": "2", "rev-vdW-DF2": [-0.28, 0.6, 8.3, 9.2, 9.9], "r²SCAN+rVV10": [-0.36, 0.61, 8.2, 9.1, 9.8], "optB88-vdW": [-0.27, 0.66, 7.6, 8.6, 9.4], "RPBE": [-0.26, 0.65, 7.7, 8.8, 9.5], "bonds_at_the_saddle": "C–H 1.61 Å", "log10_prefactor": 14.4}, {"step": "CCHCHCCHCC* → CHCCHCC* + CHC*", "times": "2", "rev-vdW-DF2": [-0.62, 0.95, 4.0, 5.6, 6.7], "r²SCAN+rVV10": [-0.67, 0.96, 3.9, 5.5, 6.6], "optB88-vdW": [-0.53, 1.09, 2.5, 4.4, 5.7], "RPBE": [-0.6, 1.09, 2.5, 4.3, 5.6], "bonds_at_the_saddle": "C–C 1.80 Å", "log10_prefactor": 13.9}, {"step": "CHCCHCC* → CHCCH* + C2*", "times": "2", "rev-vdW-DF2": [-0.47, 0.92, 3.7, 5.3, 6.5], "r²SCAN+rVV10": [-0.61, 0.87, 4.2, 5.7, 6.8], "optB88-vdW": [-0.46, 0.97, 3.2, 4.9, 6.1], "RPBE": [-0.43, 1.02, 2.7, 4.5, 5.7], "bonds_at_the_saddle": "C–C 2.06 Å", "log10_prefactor": 13.4}, {"step": "CHCCH* → CHC* + CH*", "times": "2", "rev-vdW-DF2": [-0.78, 0.51, 7.9, 8.9, 9.5], "r²SCAN+rVV10": [-0.92, 0.51, 8.0, 8.9, 9.6], "optB88-vdW": [-0.83, 0.51, 8.0, 9.0, 9.6], "RPBE": [-0.83, 0.5, 8.1, 9.0, 9.6], "bonds_at_the_saddle": "C–C 1.96 Å", "log10_prefactor": 13.4}, {"step": "CHC* → C2* + H*", "times": "4", "rev-vdW-DF2": [-0.15, 1.0, 3.8, 5.5, 6.6], "r²SCAN+rVV10": [-0.21, 1.02, 3.6, 5.3, 6.5], "optB88-vdW": [-0.14, 1.05, 3.3, 5.1, 6.3], "RPBE": [-0.1, 1.05, 3.3, 5.0, 6.3], "bonds_at_the_saddle": "C–H 1.39 Å", "log10_prefactor": 14.3}, {"step": "CH* → C* + H*", "times": "4", "rev-vdW-DF2": [-0.01, 1.11, 2.3, 4.2, 5.5], "r²SCAN+rVV10": [-0.03, 1.18, 1.5, 3.5, 4.9], "optB88-vdW": [0.04, 1.17, 1.6, 3.6, 5.0], "RPBE": [0.16, 1.24, 0.9, 3.0, 4.5], "bonds_at_the_saddle": "C–H 1.53 Å", "log10_prefactor": 13.9}, {"step": "2 C* → C2*", "times": "2", "rev-vdW-DF2": [-0.13, 1.65, -4.3, -1.3, 0.9], "r²SCAN+rVV10": [-0.1, 1.72, -5.0, -1.9, 0.4], "optB88-vdW": [-0.21, 1.57, -3.5, -0.6, 1.4], "RPBE": [-0.35, 1.39, -1.5, 1.1, 2.8], "bonds_at_the_saddle": "C–C 2.06 Å", "log10_prefactor": 13.2}, {"step": "2 H* → H2*, with no saddle by assumption", "times": "10", "note": "Many starts of H2* fell apart as they relaxed on the learned potential PET-MAD, so the simulation lets it split and rejoin with no saddle, beside any path that has one. DFT didn't test that.", "reaction_energy_eV": {"rev-vdW-DF2": 1.01, "r²SCAN+rVV10": 1.13, "optB88-vdW": 0.99, "RPBE": 0.95}}, {"step": "H2* → H2(g)", "times": "10", "rev-vdW-DF2": [0.4, 0.4, 10.5, 11.1, 11.6], "r²SCAN+rVV10": [0.49, 0.49, 9.5, 10.3, 10.9], "optB88-vdW": [0.35, 0.35, 11.0, 11.6, 11.9], "RPBE": [0.21, 0.21, 12.6, 12.8, 13.0], "log10_prefactor": 14.7}, {"step": "Mo* → Mo(s)", "reaction_energy_eV": {"rev-vdW-DF2": -1.12, "r²SCAN+rVV10": -1.18, "optB88-vdW": -1.03, "RPBE": -0.99}}]}, {"dose": "N2O", "sum": "32 N2O(g) + 8 C2* → 16 CO2(g) + 32 N2(g)", "steps": [{"step": "N2O(g) → N2* + O*", "times": "32", "note": "No minimum was found for N2O*, whose pieces stand for it.", "rev-vdW-DF2": [-6.13, 0.0, 5.1, 5.0, 5.0], "r²SCAN+rVV10": [-6.61, 0.0, 5.1, 5.0, 5.0], "optB88-vdW": [-6.16, 0.0, 5.1, 5.0, 5.0], "RPBE": [-4.94, 0.0, 5.1, 5.0, 5.0]}, {"step": "C2* + O* → CCO*", "times": "8", "rev-vdW-DF2": [2.17, 2.7, -15.2, -10.2, -6.7], "r²SCAN+rVV10": [2.36, 2.87, -17.0, -11.7, -8.0], "optB88-vdW": [2.22, 2.74, -15.7, -10.6, -7.0], "RPBE": [1.98, 2.7, -15.2, -10.2, -6.7], "bonds_at_the_saddle": "C–O 1.58 Å", "log10_prefactor": 13.5}, {"step": "CCO* → CO* + C*", "times": "8", "rev-vdW-DF2": [-0.3, 0.84, 4.9, 6.4, 7.5], "r²SCAN+rVV10": [-0.37, 0.89, 4.4, 6.1, 7.2], "optB88-vdW": [-0.3, 0.79, 5.4, 6.9, 7.9], "RPBE": [-0.23, 0.64, 7.0, 8.2, 9.1], "bonds_at_the_saddle": "C–C 1.78 Å", "log10_prefactor": 13.9}, {"step": "N2* → N2(g)", "times": "32", "rev-vdW-DF2": [1.61, 1.61, -0.6, 2.4, 4.4], "r²SCAN+rVV10": [1.8, 1.8, -2.6, 0.7, 3.0], "optB88-vdW": [1.5, 1.5, 0.6, 3.3, 5.2], "RPBE": [0.78, 0.78, 8.3, 9.7, 10.6], "log10_prefactor": 16.5}, {"step": "C* + O* → CO*", "times": "8", "rev-vdW-DF2": [1.73, 2.56, -13.8, -9.0, -5.7], "r²SCAN+rVV10": [1.88, 2.79, -16.1, -11.0, -7.4], "optB88-vdW": [1.71, 2.54, -13.5, -8.8, -5.5], "RPBE": [1.4, 2.42, -12.3, -7.8, -4.7], "bonds_at_the_saddle": "C–O 1.88 Å", "log10_prefactor": 13.5}, {"step": "CO* + O* → CO2*", "times": "16", "rev-vdW-DF2": [1.47, 1.74, -5.9, -2.7, -0.4], "r²SCAN+rVV10": [1.56, 1.86, -7.2, -3.8, -1.3], "optB88-vdW": [1.51, 1.76, -6.1, -2.8, -0.5], "RPBE": [1.58, 1.77, -6.2, -2.9, -0.6], "bonds_at_the_saddle": "C–O 1.66 Å", "log10_prefactor": 12.6}, {"step": "CO2* → CO2(g)", "times": "16", "rev-vdW-DF2": [1.55, 1.55, 0.1, 3.0, 5.0], "r²SCAN+rVV10": [1.77, 1.77, -2.2, 1.0, 3.3], "optB88-vdW": [1.54, 1.54, 0.2, 3.1, 5.1], "RPBE": [0.58, 0.58, 10.5, 11.6, 12.3], "log10_prefactor": 16.7}]}]}, "competing_reactions": {"fastest_steps_of_each_reactant_and_ligand": {"Mo(PhEt)2*": [{"step": "Mo(PhEt)2* → Mo(cyclo[C(CHCH3)CHCHCHCHCH])(PhEt)* + H*", "values": "as above"}, {"step": "Mo(PhEt)2* → Mo(PhEt)* + PhEt*", "note": "Its top isn't a converged saddle, but is held where a learned potential's was.", "rev-vdW-DF2": [-3.34, 1.6, 3.4, 4.7], "r²SCAN+rVV10": [-3.56, 1.04, 2.1, 3.8, 5.1], "optB88-vdW": [-3.21, 1.09, 1.4, 3.3, 4.6], "RPBE": [-2.56, 1.12, 1.1, 3.1, 4.4], "log10_prefactor": 12.9}, {"step": "Mo(PhEt)2* + O* → Mo(cyclo[C(CHCH3)CHCHCHCHCH])(PhEt)* + OH*", "rev-vdW-DF2": [-2.42, 1.31, 0.2, 2.4, 4.0], "r²SCAN+rVV10": [-2.69, 1.37, -0.5, 1.9, 3.6], "optB88-vdW": [-2.09, 1.42, -0.9, 1.5, 3.2], "RPBE": [-1.07, 1.42, -0.9, 1.5, 3.2], "bonds_at_the_saddle": "C–H 1.47 Å, H–O 1.20 Å", "log10_prefactor": 14.0}, {"step": "Mo(PhEt)2* → Mo(PhEt)2(g)", "rev-vdW-DF2": [2.2, 2.2, -5.5, -1.3, 1.5], "r²SCAN+rVV10": [2.51, 2.51, -8.9, -4.1, -0.8], "optB88-vdW": [2.11, 2.11, -4.5, -0.5, 2.2], "RPBE": [-0.21, 0.0, 13.0, 13.1, 13.1], "log10_prefactor": 18.0}], "PhEt*": [{"step": "PhEt* → cyclo[C(CHCH3)CHCHCHCHCH]* + H*", "rev-vdW-DF2": [-0.7, 0.19, 11.7, 11.8, 12.0], "r²SCAN+rVV10": [-0.85, 0.17, 11.9, 12.0, 12.1], "optB88-vdW": [-0.59, 0.24, 11.2, 11.4, 11.6], "RPBE": [-0.3, 0.37, 9.7, 10.3, 10.6], "bonds_at_the_saddle": "C–H 1.47 Å", "log10_prefactor": 13.5}, {"step": "PhEt* + O* → cyclo[C(CHCH3)CHCHCHCHCH]* + OH*", "rev-vdW-DF2": [0.41, 1.22, 0.4, 2.4, 3.9], "r²SCAN+rVV10": [0.32, 1.23, 0.3, 2.4, 3.8], "optB88-vdW": [0.53, 1.3, -0.5, 1.7, 3.3], "RPBE": [0.8, 1.5, -2.6, 0.0, 1.8], "bonds_at_the_saddle": "C–H 1.48 Å, H–O 1.20 Å", "log10_prefactor": 13.1}, {"step": "PhEt* → PhEt(g)", "rev-vdW-DF2": [2.65, 2.65, -10.4, -5.4, -2.0], "r²SCAN+rVV10": [2.95, 2.95, -13.6, -8.0, -4.2], "optB88-vdW": [2.48, 2.48, -8.6, -3.9, -0.7], "RPBE": [0.8, 0.8, 9.3, 10.8, 11.9], "log10_prefactor": 17.9}]}, "the_precursor_alone": {"about": "One dose and purge of the precursor on the clean face at 400 °C, in rev-vdW-DF2's simulation.", "gases_given_off_less_taken_up_per_nm2": {"H2(g)": 9.1, "Mo(PhEt)2(g)": -0.94, "cyclo[C(CCH)CHCHCHCHCH](g)": 0.095}, "left_on_each_nm2": {"C2*": 6.7, "C*": 0.86}, "one_of_its_routes": "Mo(PhEt)2(g) → Mo(s) + 10 H2(g) + 8 C2*", "steps": [{"step": "Mo(PhEt)2(g) → Mo(PhEt)2*", "values": "as above"}, {"step": "Mo(PhEt)2* → Mo(cyclo[C(CHCH3)CHCHCHCHCH])(PhEt)* + H*", "values": "as above"}, {"step": "Mo(cyclo[C(CHCH3)CHCHCHCHCH])(PhEt)* → Mo(PhEt)* + cyclo[C(CHCH3)CHCHCHCHCH]*", "values": "as above"}, {"step": "Mo(PhEt)* → Mo(cyclo[C(CHCH3)CHCHCHCHCH])* + H*", "values": "as above"}, {"step": "Mo(cyclo[C(CHCH3)CHCHCHCHCH])* → Mo* + cyclo[C(CHCH3)CHCHCHCHCH]*", "values": "as above"}, {"step": "cyclo[C(CHCH3)CHCHCHCHCH]* → cyclo[C(CHCH2)CHCHCHCHCH]* + H*", "times": "2", "values": "as above"}, {"step": "cyclo[C(CHCH2)CHCHCHCHCH]* → cyclo[C(CHCH)CHCHCHCHCH]* + H*", "times": "2", "values": "as above"}, {"step": "cyclo[C(CHCH)CHCHCHCHCH]* → cyclo[C(CCH)CHCHCHCHCH]* + H*", "times": "2", "values": "as above"}, {"step": "cyclo[C(CCH)CHCHCHCHCH]* → cyclo[C(CCH)CCHCHCHCH]* + H*", "times": "2", "values": "as above"}, {"step": "cyclo[C(CCH)CCHCHCHCH]* → cyclo[C(C)CCHCHCHCH]* + CH*", "times": "2", "values": "as above"}, {"step": "cyclo[C(C)CCHCHCHCH]* → CCHCHCHCHCC*", "times": "2", "values": "as above"}, {"step": "CCHCHCHCHCC* → CCHCHCCHCC* + H*", "times": "2", "values": "as above"}, {"step": "CCHCHCCHCC* → CHCCHCC* + CHC*", "times": "2", "values": "as above"}, {"step": "CHCCHCC* → CHCCH* + C2*", "times": "2", "values": "as above"}, {"step": "CHCCH* → CHC* + CH*", "times": "2", "values": "as above"}, {"step": "CHC* → C2* + H*", "times": "4", "values": "as above"}, {"step": "CH* → C* + H*", "times": "4", "values": "as above"}, {"step": "2 C* → C2*", "times": "2", "values": "as above"}, {"step": "2 H* → H2*, with no saddle by assumption", "times": "10", "values": "as above"}, {"step": "H2* → H2(g)", "times": "10", "values": "as above"}, {"step": "Mo* → Mo(s)", "values": "as above"}]}, "by_thermodynamics": {"about": "Each reactant's most favourable overall reaction by itself or with the film, whatever its rate, among the calculated solids and this network's gases, by rev-vdW-DF2's free energy at 300 °C.", "Mo(PhEt)2": {"reaction": "31 Mo(s) + Mo(PhEt)2(g) → 16 Mo2C(s) + 10 H2(g)", "electronic energy, and free energy at 200, 300 and 400 °C with each gas at 1 bar, in eV": {"rev-vdW-DF2": [-8.81, -16.41, -17.45, -18.54], "r²SCAN+rVV10": [-7.02, -14.62, -15.66, -16.75], "optB88-vdW": [-8.04, -15.63, -16.67, -17.76], "RPBE": [-4.61, -12.21, -13.25, -14.34]}, "agreement": "The functionals agree on the sign at 300 °C, where they differ by up to 4.20 eV, or 27% of its mean size."}, "N2O": {"reaction": "9/2 Mo(s) + N2O(g) → 2 Mo2N(s) + 1/2 MoO2(s)", "electronic energy, and free energy at 200, 300 and 400 °C with each gas at 1 bar, in eV": {"rev-vdW-DF2": [-5.69, -4.91, -4.74, -4.58], "r²SCAN+rVV10": [-5.88, -5.11, -4.93, -4.77], "optB88-vdW": [-5.9, -5.13, -4.95, -4.79], "RPBE": [-3.87, -3.09, -2.92, -2.76]}, "agreement": "The functionals agree on the sign at 300 °C, where they differ by up to 2.03 eV, or 46% of its mean size."}}, "decomposition_in_the_gas": {"method": "Single points in Gaussian bases in our DFT code, on PBE0-D3(BJ) structures, for the single steps that a search with the learned potential OrbMol-v2 found likeliest. Saddles have transition-state theory's rates, and bonds that break without one a ceiling, from rejoining at every collision. The rates are for 10 Pa of the vapour in 100 Pa of N2, and are forward ones alone, so less is lost where the products rejoin. Surfaces, chains and routes of several steps aren't counted, and can be far faster. Against 5 measured rates of silanes' and aluminium alkyls' eliminations at high pressure, the rates were off by a mean factor of 18.1 in ωB97M-V, 19.8 in PBE0-D3(BJ) and 86.0 in r²SCAN-D4. As free-energy barriers, in ωB97M-V, 8 differences between them of over 0.2 eV (0.68 on average) were 29% off, and 100% had the right sign. So ωB97M-V missed our pass mark (tenfold, with differences under 50% off and 85% right in sign). No transition metal's rate was checked, nor the slowing at low pressure. These rates aren't in the simulation.", "Mo(PhEt)2": {"fastest_at_400_°C": "Mo(PhEt)2 → Mo(cyclo[C(CH2)CHCHCHCHCH])(PhEt) + CH3", "log10 of a ceiling on the calculated channels' forward rate per second at 200, 300 and 400 °C": {"ωB97M-V": [-14.9, -8.8, -4.5], "PBE0-D3(BJ)": [-14.3, -8.4, -4.2], "r²SCAN-D4": [-11.4, -6.0, -2.1], "ωB97M(2)": [-17.5, -11.0, -6.4]}}, "N2O": {"fastest_at_400_°C": "N2O → N2 + O", "doubts": ["Some of these results are doubtful; see the notes after them."], "log10 of a ceiling on the calculated channels' forward rate per second at 200, 300 and 400 °C": {"ωB97M-V": [-8.2, -5.2, -3.2], "PBE0-D3(BJ)": [-12.3, -8.5, -5.9], "r²SCAN-D4": [-14.2, -10.2, -7.3], "ωB97M(2)": [-8.5, -5.5, -3.4], "CCSD(T)": [-7.4, -4.6, -2.6]}, "notes_on_the_results": {"doubts": ["The fastest channel, N2O → N2 + O, needs a change of spin, so its real rate may be lower by many powers of ten."]}}}}, "simulated_growth": {"about": "Simulated every 25 °C. Growth is the metal's atoms a nm² in the last cycle, and counts from 0.15. It's unlimited, as in chemical vapour deposition, if it's over 30 or if a dose of the precursor by itself still deposits over a quarter as much after 200 to 1,900 s of it, on the shared steps, which lack any traps or routes that this cycle's add. That deposit may then still be changing, by tenfold or more. What one reactant deposits otherwise is named at about that share, and etching is a net loss of the metal. Such rates assume an endless supply of gas. Self-limited growth needn't be saturated, since the cycle may clear the residues that stop a reactant by itself. A window is where growth is self-limited, the metal's share of the deposit is within 9 at.% of the film's, the precursor doesn't go on depositing with its residues, and no foreign solid is named. One is named only if it's favoured at the end of every dose (in unlimited growth, of the precursor's), among the elements and the incomplete set of compounds, nearly all binary, that were calculated. The face also has to hold over one atom a nm² of each of its foreign elements, even if only in whole ligands, so a solid may be favoured within a window too. Of several, the one that gains most for each of its atoms is named, though another may be more stable. All four functionals put every checked deposition from a halide, a carbonyl or RuO4 too far uphill, by about half of its enthalpy's mean size, so a lack of growth, or etching, may be false even where they agree.", "doubt": "The precursor's carbon has no sink in the model's main runs, so any that stays shuts the face, and limits the growth by assumption. A lack of deposition by the precursor alone, or a window's upper end, is therefore no sign that it's stable. In the other limit, if its carbon can also become graphite with no barrier, which may be too easy, the precursor alone first goes on depositing at 200 °C in rev-vdW-DF2. Only bare C atoms and chains become graphite, so any other fragments can jam the face, and delay that by over 100 K. Near or below the simulated amounts of O*, DFT's layers rebuild the face or react, so their saturation is unsure, and a real face may go on reacting. Whether rev-vdW-DF2 has a window rests on which adsorbates are assumed to crowd each other.", "rev-vdW-DF2": {"outcomes": {"50 to 325 °C": "no growth of Mo, with solid MoO2 favoured", "350 °C": "self-limited growth, with solid MoO2 favoured", "375 to 650 °C": "self-limited growth"}, "°C": [100, 150, 200, 250, 300, 350, 400], "Mo in a cycle": [0, 0, 0, 0, 0, 1.0, 1.1], "Mo from the precursor alone, with no sink for its carbon": [0, 0, 0, 0, 0, 0, 0], "Mo from the precursor alone, if its residues can form solids, and its carbon graphite, with no barrier": [0, 0, 0.9, 5.1, 77, 740, 2900], "earlier_cycles_that_did_grow_where_the_last_doesn't,_if_ten_or_more": {"325 °C": 19}, "C left in broken ligands by its first dose": [19, 19, 19, 18, 14, 14, 14], "at_325_°C_where_the_cycles_give_no_growth": {"left_on_each_nm2": {"O*": 16, "MoO(PhEt)*": 1.8}}}, "r²SCAN+rVV10": {"outcomes": {"50 to 350 °C": "no growth of Mo, with solid MoO2 favoured", "375 to 400 °C": "self-limited growth, with solid MoO2 favoured", "425 to 650 °C": "self-limited growth"}, "°C": [100, 150, 200, 250, 300, 350, 400], "Mo in a cycle": [0, 0, 0, 0, 0, 0, 1.0], "Mo from the precursor alone, with no sink for its carbon": [0, 0, 0, 0, 0, 0, 0], "Mo from the precursor alone, if its residues can form solids, and its carbon graphite, with no barrier": [0, 0, 0.012, 1.3, 8.1, 100, 700], "C left in broken ligands by its first dose": [20, 20, 20, 20, 18, 14, 14], "at_350_°C_where_the_cycles_give_no_growth": {"left_on_each_nm2": {"O*": 16, "MoO(PhEt)*": 1.8}, "most_limiting_step": "The face is still slowly filling with C, of which the doses remove less than they bring."}}, "optB88-vdW": {"outcomes": {"50 to 325 °C": "no growth of Mo, with solid MoO2 favoured", "350 to 375 °C": "self-limited growth, with solid MoO2 favoured", "400 to 650 °C": "self-limited growth"}, "°C": [100, 150, 200, 250, 300, 350, 400], "Mo in a cycle": [0, 0, 0, 0, 0, 1.1, 1.2], "Mo from the precursor alone, with no sink for its carbon": [0, 0, 0, 0, 0, 0, 0], "Mo from the precursor alone, if its residues can form solids, and its carbon graphite, with no barrier": [0, 0, 1.1, 6.1, 95, 870, 2900], "earlier_cycles_that_did_grow_where_the_last_doesn't,_if_ten_or_more": {"325 °C": 25}, "C left in broken ligands by its first dose": [19, 19, 19, 16, 14, 14, 14], "at_325_°C_where_the_cycles_give_no_growth": {"left_on_each_nm2": {"O*": 16, "MoO(PhEt)*": 1.8}}}, "RPBE": {"outcomes": {"50 to 625 °C": "no growth of Mo, with solid Mo4O11 favoured", "650 °C": "no growth of Mo"}, "°C": [100, 150, 200, 250, 300, 350, 400], "Mo in a cycle": [0, 0, 0, 0, 0, 0, 0], "Mo from the precursor alone, with no sink for its carbon": [0, 0, 0, 0, 0, 0, 0], "Mo from the precursor alone, if its residues can form solids, and its carbon graphite, with no barrier": [0, 0, 0, 0, 0, 0, 0], "C left in broken ligands by its first dose": [0, 0, 0, 0, 0, 0, 0], "at_400_°C_where_the_cycles_give_no_growth": {"left_on_each_nm2": {"O*": 14}, "most_limiting_step": "Mo(PhEt)2* → Mo(cyclo[C(CHCH3)CHCHCHCHCH])(PhEt)* + H*, in the dose and purge of Mo(PhEt)2. Its barrier on the bare face is 0.46 eV. Made ten times faster both ways, it raises the growth a few cycles later from 3.9e-07 to 0.0023, the most of 44 tried that pile up no residue. Over the last 20 of 200 more cycles the mean growth is 0.0021 with that haste, and 4.8e-07 without."}}, "rev-vdW-DF2, if every adsorbate crowds every other": {"50 to 100 °C": "no growth of Mo, with solid MoO2 favoured", "125 to 225 °C": "no growth of Mo, with solid C favoured", "250 to 575 °C": "no growth of Mo, with solid MoO2 favoured", "600 to 650 °C": "no growth of Mo, with solid MoO2 favoured; the precursor by itself deposits more if its residues can form MoC"}}, "one_simulated_cycle": {"about": "Cycle 57 of rev-vdW-DF2's simulation at 400 °C, on each nm². Only the largest amounts are given.", "doses": [{"dose": "Mo(PhEt)2", "gases_given_off_less_taken_up": {"H2(g)": 9.2, "Mo(PhEt)2(g)": -1.1, "CO(g)": 0.78, "CO2(g)": 0.19, "PhEt(g)": 0.17, "cyclo[C(CHCH2)CHCHCHCHCH](g)": 0.081, "cyclo[C(CCH)CHCHCHCHCH](g)": 0.021}, "left_after_its_purge": {"O*": 14, "C2*": 6.1, "C*": 1.4}}, {"dose": "N2O", "gases_given_off_less_taken_up": {"N2(g)": 15000000, "N2O(g)": -15000000, "O2(g)": 7600000, "CO2(g)": 14}, "left_after_its_purge": {"O*": 15}}]}, "simulated_window_up_to_400_°C": {"rev-vdW-DF2": "375 to 400 °C", "r²SCAN+rVV10": "none", "optB88-vdW": "400 °C", "RPBE": "none", "agreement": "The functionals disagree on whether there is one.", "rev-vdW-DF2, if every adsorbate crowds every other": "none", "what the precursor's own deposition leaves of each window if its carbon can also become graphite with no barrier": {"rev-vdW-DF2": "none", "optB88-vdW": "none"}, "caveat": "Within rev-vdW-DF2's window, a long dose of the precursor by itself favours solid C. It might go on decomposing on that solid, which the model can't show, so a real window may end far lower.", "solids_within_a_cycle": "At 400 °C rev-vdW-DF2 favours solid MoC after Mo(PhEt)2, by 0.37 eV an atom; and MoO2 after N2O, by 1.63 eV an atom. The model keeps such atoms on top, for another dose to remove, so a real film may be less pure, or that solid.", "self-limited growth, without the window's other conditions": {"rev-vdW-DF2": "350 to 400 °C", "r²SCAN+rVV10": "375 to 400 °C", "optB88-vdW": "350 to 400 °C", "RPBE": "none"}}}